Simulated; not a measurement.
{"title": "Dissociative adsorption, on bare RuO₂(110): Ti(NMe₂)₄ dissociates at its bond to NMe₂", "sort": "dissociative adsorption", "process": "Steps of this sort occur in chemical vapour and atomic layer deposition. These molecules and this surface are one of many combinations that were calculated for comparison, and need not be a working process.", "equation": "Ti(NMe₂)₄ → Ti(NMe₂)₃* + NMe₂*", "notation": "A star marks what is bound to the surface. NMe₂ is dimethylamido.", "surface": "bare RuO₂(110)", "molecules": ["Ti(NMe₂)₄, tetrakis(dimethylamido)titanium (TDMAT)"], "series": [{"series": "on several surfaces: Ti(NMe₂)₄ dissociates at its bond to NMe₂", "what_changes": "the surface", "here": "bare RuO₂(110)"}, {"series": "on bare RuO₂(110): M(NMe₂)₄ dissociates at its bond to NMe₂", "what_changes": "the central atom M", "here": "Ti"}, {"series": "on bare RuO₂(110): TiL₄ dissociates at its bond to L", "what_changes": "the ligand L", "here": "NMe₂"}], "method": {"slab": "The slab was cut from the bulk crystal, with 3 trilayers. The lowest is held at the bulk's places. The cell has r²SCAN+rVV10's own lattice constants. For this record DFT relaxed all but the 36 held atoms of the slab's 108 (Ru₃₆O₇₂), in a periodic cell of 11.25 by 11.25 Å at 112° (1.18 nm²) that is 30 Å high.", "dft": "Plane-wave PAW DFT in our DFT code, with a cutoff of 540 eV (around which the plane waves fade out), a 3×3 mesh of k-points centred on Γ, Gaussian smearing of 0.2 eV and a dipole correction. Each gas is one molecule in a box, at the same cutoff. Structures were converged on r²SCAN+rVV10's own forces, to 0.03 eV/Å unless a doubt says otherwise, by our optimiser, in which a learned potential only chooses the next point. Each energy is then a single point with a search for lower electronic states, magnetic ones included. That search keeps the metal's magnetic order. The values on a finer k-mesh are single points on the same structures.", "search": "Paths were searched with the potential PET-MAD (PET-MAD-S 1.6, learned from r²SCAN without spin), with D3(BJ) added. From 10 choices of reacting atoms it relaxed 297 poses with the bonds half made, tried to climb from 40 of them to saddles, and drove the bonds from 20 other starts, and found 24 paths, repeats included. The choices were of these sorts: with the molecule's Ti brought to an O atom bonded to two Ru, and its N to a Ru atom bonded to five O; with the molecule's Ti brought to an O atom bonded to three Ru, and its N to a Ru atom bonded to five O; over one Ru atom; with the molecule's Ti brought to a Ru atom bonded to five O, and its N to a Ru atom bonded to five O; with only the ligand brought to a Ru atom bonded to five O. A second learned potential made 192 further searches for saddles and relaxed 200 poses of the adsorbed gas. The path that is given began as the second potential's proposal. 5 of the lowest paths were then tried in DFT. The record gives one that runs downhill from the gas if there is one, and otherwise the lowest, preferring those without side reactions. A lower path, or another reaction altogether, may exist. Any barrier between the gas and the path's start wasn't searched for in DFT.", "warnings": "The optimiser's points go through the program's interface for dynamics, which can warn of a trajectory's energy whenever the search jumps to an unrelated structure. A real change of electronic state at a given structure shows against its single point, and is then listed as a doubt."}, "known_errors": ["This sort of step missed our check against measurements. Against 10 barriers from the gas to the dissociation of H₂, CH₄ and NH₃ on elemental metals, derived from experiments, r²SCAN+rVV10 was off by 0.34 eV on average (55% of their mean size), and too low in 9. Of 24 differences over 0.3 eV between those cases, r²SCAN+rVV10 had the right sign in 24, and was off by 0.26 eV (35%) on average. Most of the references are for a rigid face, where ours relaxes. That of H₂ on Ru is on the way in from the gas, where ours is a later saddle. No precursor was checked.", "In 97 random steps of this kind, searched with one potential, a second search with twice the tries found a path more than 0.1 eV lower, or one with no barrier, in 16, where barriers averaged 0.9 eV. Three slower ones hadn't ended, and neither search can find a mechanism that wasn't among its routes.", "On our structures, mostly of non-metals, VASP's single points repeated 133 of r²SCAN+rVV10's barriers to 0.008 eV on average (1% of their mean size), and 159 reaction energies to 0.012 eV (1%). A finer k-mesh moved such values by under 0.01 eV on average (under 1%), and by 0.17 eV at most.", "Energies are electronic ones, extrapolated to no smearing, with no zero-point, thermal or entropy terms and no spin–orbit coupling. They hold for this slab and coverage, and the slab's size wasn't varied for this case."], "doubts": ["Some of these results are doubtful; see the notes after them."], "reacting_bonds": {"site_and_mechanism": "with the molecule's Ti brought to an O atom bonded to three Ru, and its N to a Ru atom bonded to five O", "bonds_to_break": ["Ti109–N111"], "pairs_that_the_search_drew_together": ["Ti109–O91", "N111–Ru80"]}, "outcome": "No barrier was found along this path. DFT followed it downhill to the reacted state. It starts 0.05 eV above the reactants apart, with the gas's nearest atom 3.5 Å from one of the surface's. The gas can also stay whole, as the adsorbed complex, and the barrier from that is unknown.", "values": [{"quantity": "barrier from the path's start to its end", "definition": "No saddle was found, in r²SCAN+rVV10. The other methods didn't test that.", "eV": {"r²SCAN+rVV10": 0.0}}, {"quantity": "adsorption energy", "definition": "The energy of the adsorbed complex less that of the reactants apart. It's negative where the gas binds, before it reacts. Only places near the reacting sites were searched.", "eV": {"r²SCAN+rVV10": -2.69, "rev-vdW-DF2": -2.27, "RPBE": 1.08, "r²SCAN+rVV10 on a finer k-mesh": -2.69}}, {"quantity": "reaction energy, with further reactions", "definition": "The energy of the path's end less that of the reactants apart. It's negative where the step releases energy. The product is the minimum in which this path ends, and may not be the lowest. It isn't that of the equation as written, since other bonds have changed too (in the path's end, Ru79–N138, O103–Ti109 and O104–Ti109 formed, and Ti109–N138 parted).", "eV": {"r²SCAN+rVV10": -3.48, "rev-vdW-DF2": -2.86, "RPBE": 0.87, "r²SCAN+rVV10 on a finer k-mesh": -3.47}}, {"quantity": "reaction energy to the lowest product found", "definition": "The same equation's energy, to the lowest product of a separate search over sites and conformers, which a learned potential proposed and DFT relaxed. No path to that product was calculated. This case's series take this value. Its route or site, before it relaxed: with only the ligand brought to a Ru atom bonded to five O. In it Ru82 is bonded to N120, O94, O102, O92, O70 and O99; Ti109 is bonded to N111, O105, O108, O96, N129 and N138; N120 is bonded to C119, C121 and Ru82.", "eV": {"r²SCAN+rVV10": -5.73, "rev-vdW-DF2": -5.17, "RPBE": -1.06, "r²SCAN+rVV10 on a finer k-mesh": -5.73}}], "notes": ["In rev-vdW-DF2 the atoms' moments differ much from r²SCAN+rVV10's in the surface before the step, the path's end and the adsorbed complex.", "In RPBE the atoms' moments differ much from r²SCAN+rVV10's in the surface before the step, the path's end and the adsorbed complex."], "states": {"about": "All of these are r²SCAN+rVV10's, unless a key names another method. An atom's number is its place in the cell, and a bonded neighbour is any atom within about 1.3 times the sum of the covalent radii, which at a saddle can be a mere contact. Energies count from the surface before the step, with any arriving gas far away. Atoms' moments are Hirshfeld's. Where a molecule has no bound empty level, its LUMO is a state of its box. A d band's centre is taken from 10 eV below the Fermi level to 5 eV above. The dipole is the whole cell's, and is positive where its positive end is on top.", "in_order": [{"state": "the surface before the step", "is": "a minimum", "bonded_neighbours_Å": {"Ru80": "O68 1.85, O102 1.97, O101 1.97, O91 1.97, O92 1.97", "O91": "Ru85 1.95, Ru79 1.97, Ru80 1.97"}, "bader_charges_e": {"Ru80": 1.73, "O91": -0.96}, "moments_muB": {"cell": 10.12, "Ru80": -0.88, "O91": -0.05}, "work_function_eV": 5.67, "d_band_centres_from_the_fermi_level_eV": {"Ru80": -1.42}, "cell's_moment_by_method_muB": {"r²SCAN+rVV10": 10.1, "rev-vdW-DF2": 6.4, "RPBE": 7.6}, "dipole_e_Å": 0.07}, {"state": "the arriving gas", "is": "a molecule of TiC₈H₂₄N₄", "lengths_Å": {"Ti109–N111": 1.91}, "bonded_neighbours_Å": {"Ti109": "N120 1.91, N129 1.91, N138 1.91, N111 1.91", "N111": "C112 1.44, C110 1.45, Ti109 1.91"}, "bader_charges_e": {"Ti109": 2.07, "N111": -1.22}, "homo_lumo_gap_eV": {"r²SCAN+rVV10": 3.46}}, {"state": "the adsorbed complex", "is": "a minimum off the path, the lowest that was found with the gas whole, which may lie at another site", "energy_eV": -2.69, "lengths_Å": {"Ti109–N111": 2.08, "Ti109–O104": 1.95, "Ti109–Ru86": 2.68}, "bonded_neighbours_Å": {"Ru86": "O92 1.93, O98 1.93, O106 1.99, O76 2.00, O104 2.01, O74 2.01", "O104": "Ti109 1.95, Ru86 2.01, Ru85 2.07", "Ti109": "O104 1.95, O106 2.10, N129 1.96, N120 2.08, N111 2.08, N138 2.20", "N111": "C112 1.41, C110 1.42, Ti109 2.08"}, "bader_charges_e": {"Ru86": 1.8, "O104": -1.05, "Ti109": 2.18, "N111": -1.14, "sum over the atoms from the gas": 1.02}, "moments_muB": {"cell": 9.87, "Ru86": 1.0, "O104": 0.09, "Ti109": -0.07, "N111": 0.1}, "work_function_eV": 4.03, "dipole_e_Å": 1.15, "other_bonds_since_the_reactants": "Ru80–H117, Ru81–H127, Ru82–H113, Ru84–H122, O104–Ti109 and O106–Ti109 formed"}, {"state": "the path's start", "is": "no minimum, but the point from which DFT's free relaxation began, as the potential's search placed it", "energy_eV": 0.05, "lengths_Å": {"Ti109–N111": 1.92, "Ti109–O91": 5.34, "N111–Ru80": 5.29}}, {"state": "the path's end", "is": "a minimum", "energy_eV": -3.48, "lengths_Å": {"Ti109–N111": 3.03, "Ti109–O91": 2.25, "N111–Ru80": 2.05}, "bonded_neighbours_Å": {"Ru80": "O102 1.97, O92 1.97, O101 1.99, O68 2.01, O91 2.02, N111 2.05", "O91": "Ru85 1.99, Ru79 2.00, Ru80 2.02, Ti109 2.25", "Ti109": "O103 1.92, O104 1.92, O91 2.25, N120 2.03, N129 2.08, N138 2.38", "N111": "C110 1.43, C112 1.46, Ru80 2.05"}, "bader_charges_e": {"Ru80": 1.79, "O91": -1.05, "Ti109": 2.15, "N111": -1.04, "sum over the atoms from the gas": 1.09}, "moments_muB": {"cell": 9.43, "Ru80": -1.0, "O91": -0.02, "Ti109": -0.07, "N111": -0.17}, "work_function_eV": 3.85, "dipole_e_Å": 1.26, "other_bonds_since_the_reactants": "Ru79–N138, O103–Ti109 and O104–Ti109 formed, and Ti109–N138 parted"}]}, "structures": {"about": "Positions in Å of the reacting groups and the atoms that hold them, with the vacuum along +z. The slab is periodic in its plane, so two bonded atoms may be printed a cell apart. The minima and saddles are r²SCAN+rVV10's.", "the path's start": "O68 -0.80 4.35 11.57; Ru79 -3.37 6.09 13.42; Ru80 -0.80 4.35 13.42; Ru85 -0.31 7.83 13.67; O91 -1.41 6.22 13.62; O92 1.16 4.48 13.62; O101 -2.76 4.22 13.62; O102 -0.19 2.48 13.61; O103 -1.60 8.70 14.79; O104 0.97 6.96 14.79; Ti109 -1.09 6.61 18.94; C110 1.12 4.69 18.40; N111 -0.30 4.89 18.66; C112 -0.89 3.70 19.23; H113 1.68 4.52 19.34; H114 1.28 3.82 17.77; H115 1.55 5.55 17.89; H116 -0.36 3.41 20.16; H117 -0.83 2.85 18.54; H118 -1.93 3.86 19.48; C119 -0.12 6.29 21.65; N120 -1.31 6.53 20.88; C121 -2.41 6.99 21.67; H122 -0.28 5.53 22.42; H123 0.70 5.95 21.01; H124 0.22 7.21 22.17; H125 -3.30 7.11 21.06; H126 -2.19 7.96 22.15; H127 -2.64 6.29 22.48; C128 1.45 8.28 18.87; N129 0.01 8.19 18.83; C130 -0.59 9.38 19.40; H131 1.93 7.45 18.36; H132 1.82 8.30 19.91; H133 1.80 9.21 18.41; H134 -1.67 9.27 19.50; H135 -0.18 9.59 20.40; H136 -0.40 10.26 18.77; C137 -3.66 8.02 18.40; N138 -2.94 6.76 18.49; C139 -3.81 5.61 18.70; H140 -3.04 8.80 17.96; H141 -4.56 7.91 17.79; H142 -4.01 8.38 19.38; H143 -3.77 5.25 19.74; H144 -4.85 5.86 18.50; H145 -3.54 4.77 18.05", "the path's end": "O68 -0.81 4.37 11.65; Ru79 -3.34 6.15 13.64; Ru80 -0.74 4.35 13.65; Ru85 -0.26 7.92 13.49; O91 -1.35 6.28 13.72; O92 1.21 4.51 13.45; O101 -2.72 4.25 13.79; O102 -0.17 2.47 13.56; O103 -1.65 8.60 14.78; O104 0.81 6.85 14.89; Ti109 -0.88 7.13 15.75; C110 1.01 3.85 15.99; N111 -0.35 4.15 15.66; C112 -1.18 3.32 16.53; H113 1.11 3.61 17.06; H114 1.34 2.88 15.50; H115 1.73 4.62 15.72; H116 -1.18 3.74 17.54; H117 -0.77 2.30 16.58; H118 -2.19 3.23 16.17; C119 0.60 6.14 18.21; N120 -0.68 6.56 17.68; C121 -1.56 6.97 18.75; H122 0.50 5.20 18.76; H123 1.32 6.00 17.41; H124 1.00 6.88 18.91; H125 -2.50 7.36 18.36; H126 -1.10 7.74 19.38; H127 -1.80 6.12 19.41; C128 1.46 8.94 16.87; N129 0.05 8.74 16.68; C130 -0.75 9.81 17.21; H131 2.02 8.14 16.39; H132 1.72 8.99 17.93; H133 1.76 9.90 16.43; H134 -1.81 9.60 17.12; H135 -0.50 10.01 18.27; H136 -0.55 10.74 16.66; C137 -4.02 7.65 16.20; N138 -3.19 6.54 15.76; C139 -3.69 5.38 16.51; H140 -3.65 8.63 15.90; H141 -5.06 7.55 15.82; H142 -4.13 7.63 17.29; H143 -3.36 5.42 17.55; H144 -4.78 5.36 16.49; H145 -3.35 4.46 16.06"}, "notes_on_the_results": {"doubts": ["This slab's lowest state is magnetic in r²SCAN+rVV10, and more weakly so in RPBE, which wasn't checked against a measurement.", "By the path's end, Ru79–N138, O103–Ti109 and O104–Ti109 formed, and Ti109–N138 parted too. The equation doesn't show that, and the energies include it."]}, "run_times": ["search for the step's paths with the learned potential PET-MAD and D3(BJ) (145 atoms): 10,177 s on 16 vCPUs (AMD EPYC).", "first guesses at the step's saddles with the learned potential PET-MAD and D3(BJ) (145 atoms): 567 s on 16 vCPUs (Intel Xeon).", "searches for saddles and their ends with a learned potential, and not DFT, 3 runs (145 atoms): 14 to 521 s each on one shared H100.", "turning groups about their bonds, with no energies: 3 s on 4 vCPUs (AMD EPYC).", "relaxations with a learned potential, and not DFT, 2 runs (145 atoms): 92 to 93 s each on one shared H100.", "checks of the proposed structures with the learned potential PET-MAD and D3(BJ), 2 runs (145 atoms): 31 to 356 s each on 8 vCPUs (AMD EPYC, Intel Xeon).", "r²SCAN+rVV10 relaxation in our DFT code, with the learned potential PET-MAD choosing the steps, 8 runs (108 to 145 atoms): 681 to 1,739 s each on 32 vCPUs (AMD EPYC, Intel Xeon).", "r²SCAN+rVV10 single point in our DFT code, with a search for lower electronic states, 10 runs (108 to 145 atoms): 439 to 771 s each on 32 vCPUs (AMD EPYC, Intel Xeon).", "r²SCAN+rVV10 relaxation of a molecule in our DFT code, with the learned potential PET-MAD choosing the steps (37 atoms): 52 s on 16 vCPUs (AMD EPYC).", "r²SCAN+rVV10 single point of a molecule in our DFT code, with a search for lower electronic states, 2 runs (37 atoms): 44 to 93 s each on 16 vCPUs (AMD EPYC, Intel Xeon).", "r²SCAN+rVV10 search for saddles and their ends in our DFT code, with the learned potential PET-MAD choosing the steps (145 atoms): 51,804 s on 32 vCPUs (Intel Xeon).", "search for the lowest product with the learned potential PET-MAD and D3(BJ) (145 atoms): 723 s on 16 vCPUs (Intel Xeon).", "rev-vdW-DF2 single point in our DFT code, with a search for lower electronic states, 2 runs (108 to 145 atoms): 379 to 405 s each on 32 vCPUs (AMD EPYC, Intel Xeon).", "RPBE single point in our DFT code, with a search for lower electronic states, 2 runs (108 to 145 atoms): 214 to 481 s each on 32 vCPUs (AMD EPYC, Intel Xeon).", "r²SCAN+rVV10 single point in our DFT code, with a search for lower electronic states, 2 runs (108 to 145 atoms): 612 to 1,036 s each on 60 vCPUs (AMD EPYC).", "rev-vdW-DF2 single point of a molecule in our DFT code, with a search for lower electronic states (37 atoms): 24 s on 16 vCPUs (AMD EPYC).", "RPBE single point of a molecule in our DFT code, with a search for lower electronic states (37 atoms): 13 s on 16 vCPUs (AMD EPYC).", "rev-vdW-DF2 single points on 2 structures in our DFT code, with a search for lower electronic states (145 atoms): 625 s on 32 vCPUs (AMD EPYC).", "RPBE single points on 2 structures in our DFT code, with a search for lower electronic states (145 atoms): 562 s on 32 vCPUs (AMD EPYC).", "r²SCAN+rVV10 single points on 2 structures in our DFT code, with a search for lower electronic states (145 atoms): 1,822 s on 60 vCPUs (AMD EPYC).", "r²SCAN+rVV10 force constants by finite differences in our DFT code, 3 runs (108 to 145 atoms): 3,239 to 11,541 s each on 32 vCPUs (Intel Xeon).", "r²SCAN+rVV10 force constants by finite differences in our DFT code (37 atoms): 480 s on 16 vCPUs (Intel Xeon)."]}